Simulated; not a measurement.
{"formula": "Mn3VBr8", "space_group": "R-3m", "property": "relaxed structure and formation energy", "method": {"name": "r²SCAN+U+rVV10 (U = 1.7 eV on Mn and 1 eV on V)", "program": "dft", "known_error": "On oxides and halides with a U in our tests, it missed measured formation enthalpies by 0.03 eV per atom and volumes by 2% on average. Its competing phases and elements may have used any of our builds. Put on one zero, their energies agreed within 0.13 meV per atom in nine of ten, but about one magnetic run in fifty ended in another state."}, "notes": ["A learned potential took the relaxation's first steps, and DFT finished it. No distortion of lower symmetry was looked for, except any that an order of spins or orbitals brings, so the crystal may be unstable against one.", "The hull is built from a list of measured and predicted phases of these elements, in the same method. Most of those were relaxed by a learned potential and then loosely by DFT, which in a few left the potential's cell as it was.", "The energies of the metals with a U, and of O₂, F₂ and Cl₂, each have a shift that is fitted to measured formation enthalpies.", "A label such as Br1 counts that element's sites, in the structure's order.", "The formation energy is relative to Mn's fitted energy, V's fitted energy and solid Br₂.", "Our list of phases has no other structure of this formula, so none was compared.", "Its gap is called direct or indirect in the zone of the magnetic cell, which is twice as large as the crystal's primitive cell and folds its bands.", "In our tests on five chlorides and bromides, the gap in r²SCAN with a U was up to 1.5 eV too narrow.", "r²SCAN+U+rVV10 can choose the wrong magnetic order, or give one to a crystal that really has none."], "structure": {"cell": {"a": 7.67, "c": 18.798}, "sites": [["Mn", "9d", 0.5, 0, 0.5], ["V", "3b", 0, 0, 0.5], ["Br", "6c", 0, 0, 0.2475], ["Br", "18h", 0.1645, 0.8355, 0.5805]], "relaxed_in": "r²SCAN+U+rVV10 (U = 1.7 eV on Mn and 1 eV on V)", "before_relaxation": {"source": "a guess, made by putting other elements into another crystal's structure, and relaxing or resizing it with learned potentials", "space_group": "R-3m", "cell": {"a": 7.739, "c": 20.653}, "sites": [["Mn", "9d", 0.5, 0, 0.5], ["V", "3b", 0, 0, 0.5], ["Br", "6c", 0, 0, 0.2402], ["Br", "18h", 0.1646, 0.8354, 0.572]]}}, "values": {"formation_energy_eV_per_atom": -1.247, "energy_above_hull_meV_per_atom": 0, "band_gap_eV": 3.04, "gap_is_direct": false, "least_direct_gap_eV": 3.1, "density_g_per_cm3": 4.45, "volume_Å3_per_atom": 26.6, "magnetic_order": "antiferromagnetic", "kind_of_order_is_decided_in_this_method": true, "net_moment_μB_per_formula_unit": 0.0, "dimensions_of_bonding": 2, "is_polar": false, "nearest_neighbours_Å": {"V–Br": 2.66, "Mn–Br": 2.69}, "neighbours": {"Mn": "6 Br at 2.69 Å [MnBr₆ octahedron]", "V": "6 Br at 2.66 Å [VBr₆ octahedron]", "Br1": "3 Mn at 2.69 Å", "Br2": "1 V at 2.66 Å and 2 Mn at 2.69 Å"}, "shortest_distances_of_other_pairs_Å": {"Mn–Mn": 3.84, "Mn–V": 3.84}, "lowest_mixture_of_other_formulas": [{"formula": "MnBr2", "space_group": "P-3m1", "share_of_atoms": 0.75, "formation_energy_eV_per_atom": -1.259, "structure_is_from": "the Materials Project"}, {"formula": "VBr2", "space_group": "P-3m1", "share_of_atoms": 0.25, "formation_energy_eV_per_atom": -1.209, "structure_is_from": "the Materials Project"}], "energy_above_that_mixture_meV_per_atom": 0}, "notes_on_the_results": {"notes": ["Through its 6 Br, Mn shares edges with 4 Mn and 2 V. Through its 6 Br, V shares edges with 6 Mn.", "The strongest bonds, judged by their lengths, form layers, and the shortest contact between those is Br–Br at 3.90 Å.", "Occupations of the d shells' natural orbitals, out of 1 for each spin, with U = 1.7 eV on Mn and 1 eV on V: Mn, majority 1.00 × 5 and minority 0.11, 0.10, 0.02 × 3; V, majority 0.99 × 3, 0.17 × 2 and minority 0.13 × 2, 0.03 × 3."]}, "run_times": {"relaxation_and_ground_state": ["The learned potential PET-OMat, first guess at the structure, which DFT may not use (12 atoms): 11 s on 4 vCPUs (AMD EPYC).", "r²SCAN+U+rVV10 single point, 10 runs (spin-polarised): from 10 s (12 atoms, 3×3×3 k-mesh, light settings) to 28 s (24 atoms, 16 k-points, light settings) on 4 vCPUs (Intel Xeon), summing to 3.1 min.", "r²SCAN+U+rVV10 single point, 5 runs (spin-polarised, light settings): from 6 s (24 atoms, 32 k-points) to 13 s (12 atoms, 4×4×4 k-mesh) on 16 vCPUs, summing to 49 s.", "r²SCAN+U+rVV10 relaxation, 6 runs (spin-polarised): from 5 s (12 atoms, 3×3×3 k-mesh, 2 steps) to 26 s (12 atoms, 128 k-points, 4 steps) on 16 vCPUs, summing to 85 s.", "r²SCAN+U+rVV10 single point with band energies, 2 runs (24 atoms, 64 k-points, spin-polarised): 18 s (bands at 21 k-points) and 19 s (bands at 26 k-points) on 16 vCPUs (AMD EPYC).", "Together these used 59 vCPU-minutes."]}}